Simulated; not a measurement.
{"material": "amorphous SiO₂/largely crystalline HfO₂ with an oxide layer of 75% Nb and 25% Ga", "family": "dipole layers between amorphous silica and largely crystalline hafnia", "design": {"dopant": "Ga", "codopant": "Nb", "share": 75}, "added_cations_1e14_per_cm2": {"Ga": 1.81, "Nb": 5.44}, "method": "Learned potentials made this structure. NEP89 quenched the two films, and PET-MAD relaxed them, and then, with every mass set to 25 u, melted the middle of the stack at 5000 K, held it at 3200 K for 4.5 ps, cooled it to 1400 K in 9 ps and then to 100 K, and relaxed it. r²SCAN at 500 eV (PAW, Γ point, dipole correction) then relaxed it for up to 12 steps, towards 0.12 eV/Å. Atoms tagged 0 stayed where the potentials put them, and those tagged 2 moved as one body. The undoped stacks' and crystalline oxides' values were calculated beforehand in the DFT code, with the same PAW files. A threshold shift is the vacuum step of a blank, which is the same stack with a layer of HfO₂, less this stack's.", "check_against_measurements": "This method missed its check: for six elements, differences between mean shifts were 0.32 V off, where 0.25 was allowed and predicting no change gives 0.44. That supports a large change's direction, and not its size. The other quantities are unchecked. No measured shift was compared for Ga. No measured shift was compared for Nb.", "limits": "There is no silicon channel, gate metal or fixed charge, and the layer was put at the interface by hand. The potentials have no explicit long-range electrostatics. PET-MAD's energies favour large dipoles more than r²SCAN's do, so it probably exaggerates differences between layers. The slab's free faces can set its gap. The melt's height is fixed by an assumed volume for each oxide, which the added thickness mostly repeats.", "note": "This is one small glass. Its step scatters from glass to glass by 0.6 to 1.2 V, depending on the layer, so only the mean of many is a prediction. A state's shares are as the DFT code divides it among the atoms, and another division would give other shares.", "zero_of_the_shifts": "The blank only adds HfO₂ to HfO₂, which should shift nothing, yet its vacuum step lies 0.26 ± 0.05 V from that of the stack with no layer, for an unknown cause. So the zero of these shifts is unsure by about that much, and those from the blank were mostly more negative than the measured ones. This layer's mean shift is negative from the blank and positive from the stack with no layer, so the calculation doesn't show which way it moves a threshold.", "threshold_shift_of_all_cells_V": {"mean": -0.053, "standard_error": 0.064, "cells": 125, "mean_from_the_stack_with_no_layer": 0.201}, "r2SCAN": {"vacuum_step_hafnia_less_silica_eV": -1.638, "slab_gap_eV": 3.245, "highest_filled_state_shares": {"O": 0.95, "Si": 0.0, "Hf": 0.04, "Nb": 0.01, "Ga": 0.0}, "lowest_empty_state_shares": {"O": 0.31, "Si": 0.01, "Hf": 0.02, "Nb": 0.65, "Ga": 0.02}, "threshold_shift_V": -0.037, "largest_force_left_eV_per_angstrom": 0.106, "dopants": {"Ga": {"effective_coordination_number": 4.29, "oxygen_bond_angstrom": 1.873, "share_of_its_oxygens_on_Si": 0.0, "share_of_its_oxygens_on_Hf": 0.89}, "Nb": {"effective_coordination_number": 4.53, "oxygen_bond_angstrom": 1.916, "share_of_its_oxygens_on_Si": 0.37, "share_of_its_oxygens_on_Hf": 0.52}}, "Si_O_Si_bridges": 40, "oxygens_on_one_Si": 16, "O_O_bonds": 0}, "structure_from_the_learned_potentials": {"cell_angstrom": [10.5, 10.5, 30.0], "elements": "O O O Si O O O Si Si Si O O O O Si O O O O O O O O O O Si Si O O O Si Si O Si O O Si O O O Si Si Si O Si O O Si O O O O O O O O Si O Si O O Si Si O Si O Si Si O Si O O O Hf O O Hf O O Hf O O O Hf O O Hf Hf Hf O O Hf Hf O O O Hf Hf O O O O O O O Hf O Hf Hf Hf O O O O O O O Hf O O Hf O O Hf O Hf O O O Hf Hf O Hf O O O O O O O O Hf Hf O Nb O Nb O O O O O O O Nb O Nb Ga O O O O O Nb O O O Ga Nb O", "tags": "10011101101011011000001010011010111000100000101001110010001011000011011122122111111212222111221121222212211112121222111122112111111121211222212111111111111111111111111111", "positions_angstrom": [[3.78, 5.733, 12.674], [8.244, 7.063, 5.397], [1.873, 1.411, 7.216], [5.172, 3.494, 15.078], [7.867, 0.495, 16.264], [2.586, 6.137, 10.305], [1.326, 9.439, 7.485], [7.319, 4.549, 13.543], [9.701, 2.61, 9.831], [7.905, 9.722, 8.692], [6.961, 10.189, 9.931], [9.821, 8.393, 6.675], [6.915, 5.034, 12.055], [8.436, 8.655, 17.796], [4.308, 3.884, 6.605], [9.83, 1.739, 13.33], [2.703, 8.137, 12.701], [9.495, 9.501, 9.022], [7.973, 9.884, 5.481], [5.726, 4.216, 5.882], [7.394, 2.097, 5.749], [3.8, 10.243, 7.71], [2.867, 8.88, 16.839], [7.485, 3.846, 7.798], [7.491, 5.955, 9.607], [7.238, 3.66, 6.186], [0.405, 1.994, 6.965], [0.375, 2.482, 10.907], [8.642, 5.34, 14.026], [1.698, 5.361, 7.952], [6.804, 6.295, 11.041], [2.68, 9.256, 8.333], [4.221, 4.045, 10.738], [2.969, 6.817, 13.559], [8.479, 1.735, 10.41], [7.784, 0.582, 7.811], [1.443, 4.853, 6.421], [3.001, 4.612, 5.911], [6.247, 0.696, 14.44], [8.394, 4.509, 5.407], [8.338, 4.94, 8.656], [3.43, 1.327, 7.606], [1.965, 6.646, 8.891], [0.536, 7.417, 8.948], [4.143, 8.124, 16.165], [4.382, 4.26, 8.209], [9.304, 4.17, 9.688], [0.031, 8.687, 8.078], [7.431, 8.528, 7.654], [2.531, 9.628, 9.892], [6.11, 4.759, 14.624], [4.434, 1.156, 19.882], [0.649, 3.451, 6.329], [0.347, 5.81, 5.618], [7.47, 7.555, 11.861], [4.195, 2.248, 6.518], [9.213, 5.822, 5.933], [9.158, 5.789, 7.56], [6.935, 1.282, 10.439], [9.852, 1.128, 6.085], [6.112, 2.479, 9.692], [0.641, 1.807, 12.358], [8.248, 0.815, 6.258], [3.086, 7.684, 8.272], [8.273, 8.459, 6.238], [10.147, 2.132, 8.361], [3.931, 5.612, 11.069], [4.672, 3.199, 9.444], [3.798, 1.894, 9.078], [5.333, 1.19, 13.174], [1.015, 0.254, 12.153], [5.23, 6.529, 10.693], [9.094, 0.959, 22.327], [5.171, 9.795, 23.028], [6.823, 7.178, 19.079], [3.897, 2.653, 24.226], [5.37, 6.116, 22.715], [5.596, 9.211, 20.988], [9.495, 7.812, 21.805], [3.163, 5.068, 20.138], [3.786, 3.694, 18.962], [1.263, 4.566, 18.976], [7.351, 7.799, 15.156], [2.79, 7.678, 23.972], [0.504, 4.052, 15.019], [1.002, 4.329, 22.533], [5.264, 2.583, 22.685], [7.724, 0.916, 23.864], [0.333, 6.325, 22.515], [5.114, 7.268, 17.206], [0.171, 6.373, 16.426], [2.66, 9.843, 11.822], [2.55, 4.332, 23.835], [3.351, 9.633, 24.421], [8.772, 3.823, 21.959], [7.261, 6.7, 21.656], [10.432, 2.527, 22.792], [2.587, 0.595, 20.41], [5.969, 8.064, 23.517], [6.819, 5.903, 24.213], [3.756, 4.236, 22.19], [6.284, 4.301, 22.308], [1.165, 2.146, 20.636], [8.684, 9.437, 23.826], [1.096, 8.274, 23.063], [6.446, 0.308, 20.098], [9.547, 3.725, 18.062], [1.706, 7.99, 19.793], [8.526, 7.834, 19.932], [7.945, 7.538, 23.387], [3.732, 7.173, 14.94], [9.093, 2.586, 24.345], [6.516, 1.422, 18.297], [1.419, 2.662, 24.398], [1.52, 6.087, 24.276], [1.074, 0.67, 22.857], [8.217, 9.755, 20.402], [0.651, 2.522, 18.663], [8.448, 10.013, 13.6], [8.843, 2.672, 15.621], [10.181, 9.766, 22.264], [3.824, 7.706, 22.314], [1.804, 0.699, 18.582], [2.134, 2.865, 14.981], [6.108, 10.473, 24.603], [7.957, 2.656, 17.412], [0.928, 9.659, 20.679], [1.639, 6.413, 20.99], [5.814, 9.609, 18.35], [10.189, 5.598, 18.246], [7.24, 4.711, 20.454], [5.085, 5.872, 20.542], [7.856, 4.229, 23.711], [3.71, 3.914, 15.596], [6.387, 0.854, 22.299], [3.288, 9.229, 19.786], [1.396, 2.239, 16.792], [6.618, 2.668, 24.194], [9.249, 5.962, 23.723], [3.774, 0.856, 22.35], [3.975, 5.944, 24.234], [4.915, 7.959, 19.412], [2.649, 1.052, 23.996], [8.173, 5.955, 17.108], [5.719, 0.418, 16.598], [5.171, 9.307, 15.727], [10.446, 5.755, 14.72], [6.836, 4.0, 18.6], [6.321, 2.648, 20.654], [9.372, 1.325, 18.368], [4.057, 0.97, 16.923], [2.322, 0.789, 14.955], [4.136, 0.272, 12.661], [10.422, 7.574, 18.998], [8.25, 8.222, 13.532], [6.367, 1.193, 11.93], [2.015, 0.181, 16.656], [5.288, 2.742, 19.069], [0.288, 10.011, 16.524], [6.063, 2.621, 16.163], [1.797, 2.67, 13.036], [1.56, 6.117, 13.856], [7.484, 2.943, 13.427], [7.173, 7.41, 17.045], [4.749, 2.601, 13.743], [3.206, 6.8, 19.027], [8.936, 5.692, 19.878], [9.209, 10.283, 17.354], [8.274, 1.482, 14.337], [9.91, 7.612, 13.794]]}, "structure_after_r2SCAN": {"cell_angstrom": [10.5, 10.5, 30.0], "elements": "O O O Si O O O Si Si Si O O O O Si O O O O O O O O O O Si Si O O O Si Si O Si O O Si O O O Si Si Si O Si O O Si O O O O O O O O Si O Si O O Si Si O Si O Si Si O Si O O O Hf O O Hf O O Hf O O O Hf O O Hf Hf Hf O O Hf Hf O O O Hf Hf O O O O O O O Hf O Hf Hf Hf O O O O O O O Hf O O Hf O O Hf O Hf O O O Hf Hf O Hf O O O O O O O O Hf Hf O Nb O Nb O O O O O O O Nb O Nb Ga O O O O O Nb O O O Ga Nb O", "tags": "10011101101011011000001010011010111000100000101001110010001011000011011122122111111212222111221121222212211112121222111122112111111121211222212111111111111111111111111111", "positions_angstrom": [[3.688, 5.663, 12.653], [8.244, 7.063, 5.397], [1.873, 1.411, 7.216], [5.032, 3.37, 15.057], [7.664, 0.365, 16.281], [2.558, 6.11, 10.298], [1.326, 9.439, 7.485], [7.19, 4.446, 13.53], [9.671, 2.595, 9.827], [7.905, 9.722, 8.692], [6.94, 10.176, 9.916], [9.821, 8.393, 6.675], [6.836, 4.946, 12.033], [8.184, 8.496, 17.812], [4.308, 3.884, 6.605], [9.71, 1.639, 13.325], [2.529, 8.031, 12.681], [9.495, 9.501, 9.022], [7.973, 9.884, 5.481], [5.726, 4.216, 5.882], [7.394, 2.097, 5.749], [3.8, 10.243, 7.71], [2.678, 8.738, 16.768], [7.485, 3.846, 7.798], [7.472, 5.934, 9.615], [7.238, 3.66, 6.186], [0.405, 1.994, 6.965], [0.313, 2.452, 10.932], [8.492, 5.244, 14.054], [1.698, 5.361, 7.952], [6.758, 6.233, 11.044], [2.68, 9.256, 8.333], [4.198, 4.012, 10.734], [2.809, 6.7, 13.521], [8.44, 1.722, 10.4], [7.784, 0.582, 7.811], [1.443, 4.853, 6.421], [3.001, 4.612, 5.911], [6.122, 0.556, 14.39], [8.394, 4.509, 5.407], [8.338, 4.94, 8.656], [3.43, 1.327, 7.606], [1.965, 6.646, 8.891], [0.536, 7.417, 8.948], [3.957, 7.971, 16.128], [4.382, 4.26, 8.209], [9.297, 4.162, 9.687], [0.031, 8.687, 8.078], [7.431, 8.528, 7.654], [2.511, 9.615, 9.892], [5.962, 4.639, 14.594], [4.179, 0.932, 19.887], [0.649, 3.451, 6.329], [0.347, 5.81, 5.618], [7.408, 7.478, 11.889], [4.195, 2.248, 6.518], [9.213, 5.822, 5.933], [9.158, 5.789, 7.56], [6.898, 1.267, 10.422], [9.852, 1.128, 6.085], [6.111, 2.482, 9.668], [0.528, 1.723, 12.362], [8.248, 0.815, 6.258], [3.086, 7.684, 8.272], [8.273, 8.459, 6.238], [10.147, 2.132, 8.361], [3.892, 5.571, 11.06], [4.669, 3.194, 9.437], [3.798, 1.894, 9.078], [5.232, 1.091, 13.133], [0.904, 0.177, 12.117], [5.188, 6.49, 10.695], [8.731, 0.724, 22.311], [4.807, 9.56, 23.011], [6.545, 6.987, 19.067], [3.533, 2.418, 24.209], [5.006, 5.881, 22.699], [5.292, 8.977, 20.97], [9.147, 7.576, 21.803], [2.847, 4.842, 20.112], [3.521, 3.451, 18.985], [1.002, 4.367, 18.975], [7.218, 7.671, 15.18], [2.426, 7.443, 23.955], [0.341, 3.904, 14.999], [0.639, 4.094, 22.516], [4.9, 2.348, 22.669], [7.36, 0.681, 23.847], [-0.031, 6.09, 22.499], [4.859, 7.08, 17.188], [-0.002, 6.18, 16.458], [2.545, 9.751, 11.827], [2.186, 4.097, 23.818], [2.987, 9.398, 24.404], [8.429, 3.59, 21.951], [6.921, 6.438, 21.653], [10.068, 2.292, 22.776], [2.308, 0.367, 20.378], [5.606, 7.829, 23.5], [6.455, 5.668, 24.196], [3.393, 4.001, 22.173], [5.921, 4.066, 22.292], [0.892, 1.926, 20.611], [8.32, 9.202, 23.809], [0.732, 8.039, 23.046], [6.161, 0.08, 20.1], [9.293, 3.526, 18.087], [1.422, 7.767, 19.859], [8.247, 7.614, 19.91], [7.582, 7.302, 23.37], [3.587, 7.037, 14.891], [8.729, 2.351, 24.328], [6.28, 1.215, 18.294], [1.056, 2.427, 24.381], [1.157, 5.852, 24.26], [0.71, 0.435, 22.84], [7.94, 9.519, 20.451], [0.412, 2.323, 18.646], [8.363, 9.894, 13.673], [8.714, 2.5, 15.659], [9.818, 9.531, 22.247], [3.46, 7.471, 22.297], [1.59, 0.518, 18.541], [1.984, 2.733, 15.008], [5.744, 10.238, 24.586], [7.727, 2.459, 17.414], [0.627, 9.45, 20.686], [1.338, 6.167, 21.027], [5.553, 9.404, 18.327], [9.922, 5.394, 18.25], [6.944, 4.493, 20.464], [4.76, 5.666, 20.526], [7.493, 3.994, 23.694], [3.575, 3.776, 15.597], [6.024, 0.62, 22.282], [2.996, 9.014, 19.767], [1.206, 2.081, 16.785], [6.254, 2.433, 24.177], [8.885, 5.727, 23.706], [3.41, 0.622, 22.333], [3.612, 5.709, 24.218], [4.621, 7.736, 19.384], [2.286, 0.817, 23.979], [7.951, 5.807, 17.145], [5.534, 0.235, 16.572], [5.019, 9.126, 15.695], [10.312, 5.62, 14.73], [6.58, 3.791, 18.61], [6.059, 2.42, 20.652], [9.158, 1.118, 18.376], [3.874, 0.829, 16.842], [2.102, 0.645, 14.928], [4.043, 0.156, 12.631], [10.158, 7.347, 19.025], [8.158, 8.104, 13.577], [6.264, 1.157, 11.888], [1.796, 0.011, 16.616], [5.037, 2.522, 19.064], [0.065, 9.848, 16.495], [5.918, 2.478, 16.13], [1.695, 2.557, 13.066], [1.428, 5.963, 13.842], [7.382, 2.845, 13.429], [6.928, 7.246, 17.04], [4.626, 2.485, 13.719], [2.894, 6.592, 19.025], [8.657, 5.482, 19.902], [8.991, 10.094, 17.346], [8.146, 1.366, 14.336], [9.816, 7.502, 13.846]]}, "run_times": ["melt and quench of 2 cells with the learned potential PET-MAD, 64 runs (170 atoms): 2,083 to 6,668 s each on 4 vCPUs (AMD EPYC, Intel Xeon).", "r²SCAN relaxation, 128 runs (170 atoms): 102 to 1,479 s each on 16 vCPUs (AMD EPYC, Intel Xeon).", "HSE06 single point, 4 runs (170 atoms): 487 to 857 s each on 16 vCPUs (AMD EPYC, Intel Xeon)."]}